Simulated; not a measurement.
{"formula": "C20H24Mo2N2O8", "space_group": "P-1", "property": "orbital make-up of the electronic states", "method": {"name": "r²SCAN+rVV10, with Löwdin's projections of the states", "program": "our DFT code", "known_error": "In our tests on 61 crystals, our DFT code and VASP agreed within 0.05 eV on a centre and 1 point on a share nine times in ten, but another choice of orbitals often changes a share by 10 to 60% of itself, and typically moves a centre by 0.1 eV, or by 0.3 for an early metal's d and 0.7 for a metal's p."}, "notes": ["Our DFT code projects the states on free atoms' orbitals, made orthogonal by Löwdin's method, and our own script averages over energy, so counts and shares are approximate.", "A shell's centre is the mean energy of the middle 80% of its filled states, over all its element's atoms, and its marks are the means around their 10% and 90% points. Its count includes its share of the bonds, so a formally empty shell has one too.", "What a shell has below the lowest energy that is counted, as in the 2s bands of N, O and F, is left out, so its count can be short.", "Energies are from the valence-band top, and states are counted down to −12 eV. A shell may have gaps between its marks, so its centre is a mean and needn't be a level. Weight in a distant band can pull a mark far out, and the centre too.", "The shares of the highest filled and the lowest empty state are means over any states that are degenerate with them. Those within 0.3 eV can differ, since a flatter band nearby can outweigh that state.", "The rest of the states lies in shells that aren't named, such as most elements' outer s, or in no orbital, as between the atoms. Most metals' empty p shells aren't projected on, so their neighbours' counts and shares take in part of that weight.", "The remaining notes are on the crystal's structure and ground state.", "The gap in r²SCAN+rVV10 is typically 20 to 30% too narrow, by our tests."], "values": {"filled_shells": {"N 2p": {"electrons_per_atom": 3.2, "centre_eV": -5.16, "lower_mark_eV": -8.8, "upper_mark_eV": -2.8}, "H 1s": {"electrons_per_atom": 0.6, "centre_eV": -6.91, "lower_mark_eV": -9.9, "upper_mark_eV": -4.8}, "Mo 4d": {"electrons_per_atom": 4.5, "centre_eV": -1.92, "lower_mark_eV": -7.1, "upper_mark_eV": 0.0}, "C 2p": {"electrons_per_atom": 2.6, "centre_eV": -6.65, "lower_mark_eV": -9.4, "upper_mark_eV": -3.4}, "O 2p": {"electrons_per_atom": 4.7, "centre_eV": -5.66, "lower_mark_eV": -9.5, "upper_mark_eV": -3.3}}, "shares_within_0.3_eV_of_the_valence_band_top_percent": {"Mo 4d": 73, "C 2p": 18, "N 2p": 3, "H 1s": 2, "O 2p": 1, "the rest": 3}, "shares_within_0.3_eV_of_the_conduction_band_bottom_percent": {"C 2p": 66, "N 2p": 23, "Mo 4d": 3, "H 1s": 2, "O 2p": 1, "the rest": 5}, "shares_of_the_highest_filled_state_percent": {"Mo 4d": 75, "C 2p": 21, "H 1s": 2, "the rest": 1}, "shares_of_the_lowest_empty_state_percent": {"C 2p": 66, "N 2p": 23, "Mo 4d": 3, "H 1s": 3, "the rest": 6}}, "structure": {"cell": {"a": 7.73, "b": 8.076, "c": 9.647, "alpha": 74.26, "beta": 71.12, "gamma": 73.58}, "sites": [["N", "2i", 0.0624, 0.2351, 0.2062], ["H", "2i", 0.0607, 0.6585, 0.9669], ["H", "2i", 0.1605, 0.1323, 0.3927], ["H", "2i", 0.0774, 0.6194, 0.1996], ["H", "2i", 0.1091, 0.0414, 0.7074], ["H", "2i", 0.147, 0.7817, 0.4272], ["H", "2i", 0.2278, 0.53, 0.3166], ["H", "2i", 0.1768, 0.2432, 0.6257], ["H", "2i", 0.2926, 0.4673, 0.141], ["H", "2i", 0.3231, 0.0476, 0.5635], ["H", "2i", 0.3762, 0.5562, 0.806], ["H", "2i", 0.4167, 0.3682, 0.4683], ["H", "2i", 0.4802, 0.6719, 0.3841], ["Mo", "2i", 0.3883, 0.0852, 0.0586], ["C", "2i", 0.0376, 0.2032, 0.3538], ["C", "2i", 0.0858, 0.68, 0.8467], ["C", "2i", 0.1335, 0.7468, 0.5465], ["C", "2i", 0.2246, 0.5759, 0.1995], ["C", "2i", 0.2305, 0.1024, 0.6597], ["C", "2i", 0.2618, 0.6238, 0.7558], ["C", "2i", 0.2881, 0.6576, 0.6014], ["C", "2i", 0.3224, 0.7258, 0.1294], ["C", "2i", 0.3305, 0.0716, 0.7765], ["C", "2i", 0.4761, 0.5997, 0.4984], ["O", "2i", 0.2452, 0.8754, 0.1646], ["O", "2i", 0.2523, 0.1484, 0.8871], ["O", "2i", 0.509, 0.0329, 0.236], ["O", "2i", 0.4837, 0.6996, 0.0369]], "relaxed_in": "r²SCAN+rVV10", "starting_structure": "a measured one from the Crystallography Open Database"}, "ground_state": {"method": "r²SCAN+rVV10", "program": "our DFT code", "energy_above_hull_meV_per_atom": 174, "magnetic_order": "none"}, "notes_on_the_results": {"notes": ["The remaining notes are on the crystal's structure and ground state.", "Its volume ends 8% smaller than in the measured structure from which it began. The calculation leaves out thermal and zero-point expansion."]}, "run_times": {"this_property": ["Our DFT code, r²SCAN+rVV10 single point with density of states (56 atoms, 48 k-points, 448-point k-mesh for the density of states): 2.5 min on 16 vCPUs (AMD EPYC)."]}}